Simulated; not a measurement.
{"formula": "Ta4Cr2Al3C3", "space_group": "C2/c", "property": "magnetic ground state among collinear orders", "method": {"name": "r²SCAN", "program": "dft", "known_error": "On metals of V to Ni other than oxides and halides in our tests, it told rightly whether a magnet has a net moment or is an antiferromagnet in 82 of 96, made strong magnets' net moments 14% too large on average, and gave moments to 13 of 22 that have no magnetic order. Its competing phases and elements may have used any of our builds. Put on one zero, their energies agreed within 0.13 meV per atom in nine of ten, but about one magnetic run in fifty ended in another state."}, "notes": ["The moments are spins alone, and a site's is that within a sphere whose radius is about 0.4 of its atom's shortest bond.", "A label such as Al1 counts that element's sites, in the structure's order.", "The values with spin–orbit coupling rest on a further run, with no atom moved and the spins started along c. All the others leave it out.", "r²SCAN puts the magnetic metals Cr, Fe and Co too low in energy beside many of their compounds, so one that has been made can seem unstable, most of all where that element is among its competing phases.", "Plain r²SCAN's moments in the antiferromagnetic metals that we tested were about right where the measured ones are large, but 1 to 2 μB too high where those are about 2 μB or less. Plain r²SCAN also gives moments, small or large, to many metals that have no magnetic order."], "caution": "Some of these results are doubtful; see the notes after them.", "values": {"magnetic_order": "antiferromagnetic", "kind_of_order_is_decided_in_this_method": true, "net_moment_μB_per_formula_unit": 0.0, "site_moments_μB": {"Cr": [1.93, -1.93], "Al1": [0.03, -0.03], "Al2": [0.04, -0.04]}, "with_spin_orbit": {"sizes_of_spin_moments_μB": {"Cr": 1.93}}, "without_it_on_the_same_k_points": {"sizes_of_spin_moments_μB": {"Cr": 1.93}}, "list_of_orders": [{"order": "the ground state's order (spins opposed in all of the Cr–Cr pairs at 2.96 Å, none at 4.28 Å and none at 4.36 Å)", "energy_meV_per_magnetic_atom": -28}, {"order": "parallel spins", "energy_meV_per_magnetic_atom": 0}, {"order": "spins opposed in none of the Cr–Cr pairs at 2.96 Å, all at 4.28 Å and none at 4.36 Å", "energy_meV_per_magnetic_atom": 19.3}, {"order": "spins opposed in all of the Cr–Cr pairs at 2.96 Å, all at 4.28 Å and none at 4.36 Å", "energy_meV_per_magnetic_atom": 29}]}, "structure": {"cell": {"a": 9.114, "b": 5.254, "c": 13.876, "beta": 102.69}, "sites": [["Ta", "8f", 0.1132, 0.085, 0.0902], ["Ta", "8f", 0.2216, 0.0808, 0.4098], ["Cr", "8f", 0.0522, 0.4205, 0.9128], ["Al", "4e", 0, 0.8927, 0.25], ["Al", "8f", 0.155, 0.4264, 0.2501], ["C", "4c", 0.25, 0.25, 0], ["C", "8f", 0.0822, 0.254, 0.4997]], "relaxed_in": "r²SCAN", "starting_structure": "a calculated one from the Open Quantum Materials Database"}, "ground_state": {"method": "r²SCAN", "program": "dft", "energy_above_hull_meV_per_atom": 111}, "notes_on_the_results": {"notes": ["By their coarse meshes of k-points, the list's energies can be several meV off.", "Spins are opposed in all of the Cr–Cr pairs at 2.91 Å. The spins form (1 0 −1) layers 1.8 to 2.3 Å apart, two up and two down.", "This is the lowest state found from 17 collinear starts. The list's distances and energies, per Cr, are from rougher runs with fewer k-points, on the structure relaxed from parallel spins. With the two compared states relaxed and with the full k-points, this state lies 34 meV per Cr below parallel spins. The list leaves out further states, from +57 up."]}}